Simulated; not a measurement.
{"formula": "ThIrGa", "space_group": "P-62m", "property": "optical response and colour of a metal", "method": {"name": "r²SCAN", "program": "dft", "known_error": "In our tests on 21 metals, its reflectance near 633 nm missed the measured one by 4 percentage points in the median, but by 19 to 28 in copper, TiN and AuAl₂, and in an earlier test by 38 in VN."}, "notes": ["The spectrum is that of independent particles, without local fields or spin–orbit coupling. The free electrons' damping isn't calculated, but taken as 0.1 eV. The transitions between bands are smeared by 0.1 eV, and their lifetimes, which would smooth peaks and dips, are left out.", "A reflectance is a flat surface's at normal incidence, and the colour is that of its mirror reflection in daylight. They and ε are means over polarisations. The film is free-standing and has that mean ε, and the sunlight is AM1.5G. The sphere is far smaller than the wavelength, and a value for a range is a mean over photon energy. The dip is the lowest clear local minimum from 390 to 750 nm, and its place is only rough.", "The lowest plasmon is taken as the first energy at which ε₁ rises through zero with an ε₂ under 2, or under 5 if that zero is sharp. The strongest peak of energy loss can lie far higher. Over 8 eV ε₁ often grazes zero, so the plasmon can be many eV wide, and another zero could have counted. Its energy hasn't been tested against measurement."], "caution": "The crystal's structure or ground state is in some doubt; see the notes after the results.", "structure": {"cell": {"a": 7.223, "c": 4.093}, "sites": [["Th", "3f", 0.416, 0, 0], ["Ir", "1a", 0, 0, 0], ["Ir", "2d", "1/3", "2/3", 0.5], ["Ga", "3g", 0.7677, 0, 0.5]], "relaxed_in": "r²SCAN", "starting_structure": "a calculated one from the Materials Project"}, "values": {"unscreened_plasma_energy_of_free_electrons_eV": 3.24, "least_unscreened_plasma_energy_over_polarisations_eV": 2.99, "polarisation_of_plasmon_and_onset": "along c", "lowest_plasmon_eV": 15.21, "interband_onset_eV": null, "reflectance_percent": {"450 nm": 50, "550 nm": 46, "633 nm": 52, "650 nm": 53}, "permittivity_at_633_nm": {"ε1": 2.1, "ε2": 20}, "dip_in_reflectance": {"wavelength_nm": 540, "reflectance_percent": 46}, "interband_ε2": {"0.5 eV": 72, "0.75 eV": 50, "1 eV": 36, "1.25 eV": 28, "1.5 eV": 25, "2 eV": 19, "3 eV": 17, "5 eV": 15}, "colour_CIELAB": {"L*": 75, "a*": 4, "b*": -2, "C*": 5}, "sunlight_absorbed_by_an_opaque_piece_percent": 44, "daylight_through_a_10_nm_film_percent": 26, "width_of_hyperbolic_range_eV": 0.0, "absorption_of_a_small_sphere_in_water_um2_per_um3": {"400 to 700 nm": 13, "700 to 1350 nm": 5.3}, "mean_interband_ε2_from_800_to_2500_nm": 39}, "ground_state": {"method": "r²SCAN", "program": "dft", "energy_above_hull_meV_per_atom": 0, "magnetic_order": "none"}, "notes_on_the_results": {"notes": ["The free electrons' plasma energy is 3.24 eV (3.0 across c and 3.7 along c). The plasmon is given for light polarised along c, where the crystal conducts best. That polarisation's ε₁ first rises through zero at 1.43 eV, but with an ε₂ of 19 that is too damped to count as a plasmon. The lowest zero that is sharp, or has little loss, is the plasmon at 15.21 eV.", "Up to 8 eV, the mean ε₂ of the transitions between bands has a local peak of 17 at 4.8 eV. For light polarised along c, the ε₂ of the transitions between bands is already over 1 at 0.3 eV, the lowest energy that is looked at, so no onset is given. A clear window, in which it stays under 1 just above the plasmon, is looked for only where the plasmon lies under 5 eV.", "At 633 nm, depending on the polarisation, it reflects 53% across c and 50% along c, a contrast of 3 points.", "The absorption of a small sphere of it in water has no strong, clear peak between 0.5 and 5 eV, but rises to 36 μm² per μm³ by 5 eV. The sphere's plasmon needs ε₁ near −3.5 and a small ε₂.", "From 3.34 eV to 3.62 eV, ε₁ is negative for one polarisation and positive for another, and that is the widest of several such stretches. But to count as hyperbolic it has to be larger in size than ε₂ in both, and no such range is 0.05 eV wide. Within that stretch it comes nearest at 3.52 eV, where ε is 1.2 + 14i across c and −0.74 + 14i along c.", "The remaining notes are on the crystal's structure and ground state.", "Learned potentials relaxed some other structures of this formula and put them higher, and DFT didn't calculate them, so one may still be lower."]}, "run_times": {"this_property": ["r²SCAN single point with independent-particle optics (9 atoms, 396 k-points, 105 empty bands): 28 min on 4 vCPUs (AMD EPYC)."]}}